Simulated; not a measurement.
{"subject": "Diffusion of one Cu adatom on one layer of pseudomorphic Cu on Rh(111)", "series": ["Adatoms on one layer of pseudomorphic Cu on Rh(111), in which the adatom changes", "Cu adatoms on Rh(111), with a pseudomorphic cap beneath them, in which the cap changes"], "substrate": "The cell has Cu₁₆Rh₄₈ and one adatom, in 10.69 × 10.69 Å at 60°, and is 22.1 Å high. It was cut from the fcc crystal (a = 3.780 Å in PBEsol), with close-packed rows along x, and its lowest 32 atoms are held. The added element's arrangement is a chosen model, begun on the sites that continue the metal's own stacking, and wasn't compared with others, such as mixed, clustered or misfitted ones. The clean slab was relaxed in each semilocal method, also from one random shake, which found nothing lower by over 0.02 eV. No other reconstruction was tried, whatever the real face does.", "method": {"PBEsol": "Plane-wave PAW in the DFT code, with a cutoff of 420 eV (the middle of a smooth one), 3 × 3 k-points centred on Γ, Gaussian smearing of 0.15 eV extrapolated to zero, and a dipole correction. Sites and saddles were run without spin, unless a test of each found a lower magnetic state. Each site and saddle is converged to 0.03 eV/Å on DFT's own forces, and each saddle's DFT curvature along its path is negative or nearly zero, unless a doubt says otherwise. Forces had an SCF tolerance of 1e-6 eV an atom, which is looser than the default. Each energy had the default, and the program's search for lower electronic states. In a magnetic slab that search keeps the order of the slab's moments.", "r²SCAN+rVV10": "Converged in the same way at its own lattice constant (+0.2%), with a cutoff of 450 eV. Its points began at PBEsol's, and it had no search of its own for other sites or paths.", "RPBE": "Converged in the same way at its own lattice constant (+1.9%), with a cutoff of 420 eV. Its points began at PBEsol's, and it had no search of its own for other sites or paths.", "search": "The learned potential PET-MAD-S v1.6.0 and then PET-OMAD-S v1.0.0, corrected to this case's 9 PBEsol points, proposed the structures. From 6 unlike places it found 2 sites and traced 1 path between sites, and 4 exchanges with one surface atom, of which DFT followed the lowest if it came within about 0.6 eV of the hops. Every energy here is DFT's, but which sites a saddle joins, and the stability of each point in other directions, rest on that corrected potential. An exchange that DFT didn't follow can still end far below the adatom's lowest site.", "left_out": "The energies have no zero-point or thermal part, and no spin–orbit coupling. The cell is neutral, and the surface has no defects but those named."}, "known_errors": ["No measurement on a strained, capped, alloyed or partly covered metal was compared. Against 87 measured barriers on flat faces, mostly of metals, r²SCAN+rVV10's median error is 26% (0.08 eV), more often too high than too low, which misses our mark of 20%. Between cases that share an adatom or a substrate and differ by over 0.1 eV, it has the right order in 169 of 186 pairs, with a mean error of 47% of the mean difference. The measurements have errors too, and those of different laboratories sometimes differ severalfold. On the 67 that all three have, the median errors are 25% in r²SCAN+rVV10, 26% in PBEsol and 19% in RPBE.", "Against 26 measured adsorption energies of metal atoms, nearly all on metals, r²SCAN+rVV10's median error is 26% (0.53 eV; always guessing the measured median gives 15%), and it binds too strongly in 21. That misses our mark of 10%.", "A harder search from other starts, begun on another potential, was made for 24 random cases of this sort. It changed none of 31 barriers by over 0.03 eV, and 2 more had a value in only one of the searches. Rearranged structures are only met by chance, and it met one over 0.1 eV below the usual search's lowest in 1 of those cases. In one its lowest site was 1.6 eV (20%) higher.", "In 15 random cases on flat metals, two more layers with a finer k-mesh and more vacuum changed barriers by a mean of 0.01 eV (2% of their mean size) and at most 0.03 eV, and adsorption energies by a mean of 0.04 eV (1% or less of their mean size) and at most 0.14 eV. In 1 case the larger cell gave no barrier. In one more the two cells' lowest sites were unlike structures, 2.8 eV apart.", "In 11 random cases on flat metals, a wider cell changed barriers by a mean of 0.01 eV (3% of their mean size) and at most 0.07 eV, and adsorption energies by a mean of 0.04 eV (1% of their mean size) and at most 0.11 eV. In one more the two cells' lowest sites were unlike structures, 1.1 eV apart."], "meanings": "An adsorption energy is from the clean slab and the free atom, and is negative where the atom binds. A barrier for hopping is the highest saddle on the lowest route that was found from the adatom's lowest site to a copy of it, less that site's energy. A structure counts as rearranged, and not as a site, if an atom of the slab has left its place, or if the adatom lies over 2 Å below where it would touch the slab from above (by covalent radii).", "doubts": ["Some of these results are doubtful; see the notes after them."], "energies_eV": {"barrier for hopping, in the easiest direction": {"PBEsol": 0.086, "r²SCAN+rVV10": 0.08, "RPBE": 0.076}, "adsorption energy": {"PBEsol": -3.293, "r²SCAN+rVV10": -3.357, "RPBE": -2.471}}, "agreement_between_methods": ["The barrier for hopping spans 0.010 eV among these 3 methods, or 12% of their mean size.", "The adsorption energy spans 0.886 eV among these 3 methods, or 29% of their mean size.", "They agree on the sign of each energy that more than one of them gives."], "rates_per_second": {"about": "At 25, 100, 250 and 400 °C, for crossing one copy of that saddle from the site that its barrier counts from, by transition-state theory with no tunnelling or recrossing. Every method takes PBEsol's prefactors, which treat the adatom alone, on a held slab, as a quantum harmonic oscillator. The prefactors haven't been checked against measurements, and an error of 0.1 eV in a barrier changes a rate 49-fold at 25 °C and 5.6-fold at 400 °C.", "hopping, in the easiest direction": {"prefactor": "2.3e12, 2.3e12, 2.3e12, 2.3e12 (from vibrations of 3.1, 3.1 and 5.4 THz at the site, and 4.3 and 5.5 THz across the saddle)", "note": "The barrier is under 3 kT from 25 °C in RPBE, and from 100 °C in PBEsol and r²SCAN+rVV10. The motion is then no longer by separate hops, and the rate is only a scale.", "PBEsol": "8.0e10, 1.6e11, 3.4e11, 5.2e11", "r²SCAN+rVV10": "1.0e11, 1.9e11, 3.9e11, 5.7e11", "RPBE": "1.2e11, 2.1e11, 4.2e11, 6.1e11", "fastest_over_slowest": "1.5, 1.4, 1.2, 1.2"}}, "routes_in_PBEsol": {"barrier for hopping, in the easiest direction": "Routes of this height span the whole plane. On the corrected potential one of them has 2 moves, of 1.5 and 1.5 Å, and advances by (-1.3, 2.3) Å."}, "sites_and_saddles_in_PBEsol": {"lowest site": {"place": "an fcc hollow (above no atom of the second layer)", "nearest_neighbours_A": "3 Cu at 2.34", "height_over_the_clean_slab's_outermost_atom_A": 1.7, "most_displaced_atom_of_the_slab": "Cu, by 0.07 Å", "adatom's_Bader_charge_e": 0.0, "adatom's_Hirshfeld_moment_muB": 0.0, "change_in_the_work_function_eV": -0.22, "atoms_around_the_adatom_A": "Cu 0.00 0.00 0.00; Cu 1.40 -0.81 -1.69; Cu -1.40 -0.81 -1.69; Cu 0.00 1.62 -1.69; Cu 0.00 -3.07 -1.68; Cu -2.66 1.53 -1.68; Cu 2.65 1.53 -1.68; Rh 0.00 -1.54 -3.78; Rh 1.33 0.77 -3.78; Rh -1.33 0.77 -3.78"}, "saddle of the hop": {"energy_over_the_lowest_site_eV": 0.086, "place": "a bridge", "nearest_neighbours_A": "2 Cu at 2.28, 1 Cu at 2.69", "height_over_the_clean_slab's_outermost_atom_A": 1.69, "most_displaced_atom_of_the_slab": "Cu, by 0.17 Å", "adatom's_Bader_charge_e": 0.0, "adatom's_Hirshfeld_moment_muB": 0.0, "change_in_the_work_function_eV": -0.2, "adatom's_rough_share_of_the_motion_along_the_path": 0.98, "atoms_around_the_adatom_A": "Cu 0.00 0.00 0.00; Cu -1.50 0.05 -1.72; Cu 1.51 0.05 -1.72; Cu 0.00 -2.14 -1.62; Cu 0.00 2.23 -1.62; Rh 0.00 -0.71 -3.77; Cu -2.69 -2.27 -1.68; Cu 2.69 -2.27 -1.68; Cu -2.68 2.38 -1.68; Cu 2.68 2.38 -1.68"}, "other site 1": {"energy_over_the_lowest_site_eV": 0.027, "place": "an hcp hollow (above an atom of the second layer)", "nearest_neighbours_A": "3 Cu at 2.35", "height_over_the_clean_slab's_outermost_atom_A": 1.71, "most_displaced_atom_of_the_slab": "Cu, by 0.07 Å", "adatom's_Bader_charge_e": 0.0, "adatom's_Hirshfeld_moment_muB": 0.0, "change_in_the_work_function_eV": -0.21, "atoms_around_the_adatom_A": "Cu 0.00 0.00 0.00; Cu 1.39 0.81 -1.70; Cu 0.00 -1.61 -1.71; Cu -1.40 0.81 -1.71; Cu 2.66 -1.53 -1.70; Cu -2.66 -1.53 -1.70; Cu 0.00 3.07 -1.70; Rh 0.00 0.00 -3.79"}}, "clean_surface": {"work_function_eV": {"PBEsol": 4.86, "r²SCAN+rVV10": 4.84, "RPBE": 4.52}, "top_layer's_d_band_centre_from_the_Fermi_level_eV": {"PBEsol": {"Cu": -2.11}}, "largest_Hirshfeld_moment_of_an_atom_muB": {"PBEsol": 0.0, "r²SCAN+rVV10": 0.43, "RPBE": 0.0}}, "free_atom": {"moment_muB": {"PBEsol": 1.0, "r²SCAN+rVV10": 1.0, "RPBE": 1.0}}, "notes_on_the_results": {"doubts": ["The clean slab is magnetic in r²SCAN+rVV10 (up to 0.43 μB on an atom), but not in PBEsol and RPBE. That magnetism may be an error of the functional, which its values then carry."]}, "run_times": ["r²SCAN+rVV10 relaxation of a bulk metal in the DFT code (1 atoms): 9 s on 8 vCPUs (AMD EPYC).", "r²SCAN+rVV10 relaxation of a clean slab (64 atoms): 2,117 s on 16 vCPUs (AMD EPYC).", "PBEsol relaxation of a bulk metal in the DFT code (1 atoms): 8 s on 8 vCPUs (AMD EPYC).", "PBEsol relaxation of a clean slab, 2 runs (64 atoms): 43 to 260 s each on 16 vCPUs (AMD EPYC).", "search for sites and paths on the learned potential PET-MAD-S v1.6.0 (65 atoms): 240 s on 8 vCPUs (AMD EPYC).", "PBEsol single points that steer the search in the DFT code, 2 runs (65 atoms): 55 to 422 s each on 16 vCPUs (Intel Xeon).", "search for sites and paths on the learned potential PET-OMAD-S v1.0.0, corrected to the DFT points so far, 2 runs (65 atoms): 98 to 108 s each on 8 vCPUs (AMD EPYC).", "PBEsol points that settle a minimum, and its search for lower states, in the DFT code, 2 runs (65 atoms): 304 to 335 s each on 16 vCPUs (AMD EPYC, Intel Xeon).", "PBEsol points that settle a saddle, and its search for lower states, in the DFT code (65 atoms): 300 s on 16 vCPUs (Intel Xeon).", "PBEsol single point of a clean slab, with the search for lower states, in the DFT code (64 atoms): 245 s on 16 vCPUs (AMD EPYC).", "PBEsol states of a free atom in the DFT code (1 atoms): 11 s on 8 vCPUs (AMD EPYC).", "PBEsol single points for the adatom's vibrations in the DFT code, 2 runs (65 atoms): 192 to 249 s each on 16 vCPUs (AMD EPYC, Intel Xeon).", "r²SCAN+rVV10 single point of a clean slab, with the search for lower states, in the DFT code (64 atoms): 456 s on 16 vCPUs (AMD EPYC).", "r²SCAN+rVV10 states of a free atom in the DFT code (1 atoms): 31 s on 8 vCPUs (AMD EPYC).", "r²SCAN+rVV10 points that settle a minimum, and its search for lower states, in the DFT code, 2 runs (65 atoms): 398 to 559 s each on 16 vCPUs (AMD EPYC).", "r²SCAN+rVV10 points that settle a saddle, and its search for lower states, in the DFT code (65 atoms): 1,477 s on 16 vCPUs (Intel Xeon).", "RPBE relaxation of a bulk metal in the DFT code (1 atoms): 8 s on 8 vCPUs (AMD EPYC).", "RPBE relaxation of a clean slab, 2 runs (64 atoms): 54 to 411 s each on 16 vCPUs (AMD EPYC).", "RPBE single point of a clean slab, with the search for lower states, in the DFT code (64 atoms): 342 s on 16 vCPUs (AMD EPYC).", "RPBE states of a free atom in the DFT code (1 atoms): 11 s on 8 vCPUs (AMD EPYC).", "RPBE points that settle a minimum, and its search for lower states, in the DFT code, 2 runs (65 atoms): 247 to 544 s each on 16 vCPUs (AMD EPYC, Intel Xeon).", "RPBE points that settle a saddle, and its search for lower states, in the DFT code (65 atoms): 618 s on 16 vCPUs (Intel Xeon)."]}